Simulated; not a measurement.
{"material": "amorphous SiO₂/largely crystalline HfO₂ with an oxide layer of 75% Y and 25% Li", "family": "dipole layers between amorphous silica and largely crystalline hafnia", "design": {"dopant": "Li", "codopant": "Y", "share": 75}, "added_cations_1e14_per_cm2": {"Li": 1.81, "Y": 5.44}, "method": "Learned potentials made this structure. NEP89 quenched the two films, and PET-MAD relaxed them, and then, with every mass set to 25 u, melted the middle of the stack at 5000 K, held it at 3200 K for 4.5 ps, cooled it to 1400 K in 9 ps and then to 100 K, and relaxed it. r²SCAN at 500 eV (PAW, Γ point, dipole correction) then relaxed it for up to 12 steps, towards 0.12 eV/Å. Atoms tagged 0 stayed where the potentials put them, and those tagged 2 moved as one body. The undoped stacks' and crystalline oxides' values were calculated beforehand in the DFT code, with the same PAW files. A threshold shift is the vacuum step of a blank, which is the same stack with a layer of HfO₂, less this stack's.", "check_against_measurements": "This method missed its check: for six elements, differences between mean shifts were 0.32 V off, where 0.25 was allowed and predicting no change gives 0.44. That supports a large change's direction, and not its size. The other quantities are unchecked. No measured shift was compared for Li. Measured with Y alone, in other stacks: −0.14 V for 0.1 nm of its oxide, and −0.22 V for 0.7 nm (Zheng et al., IEEE Transactions on Electron Devices, 2022).", "limits": "There is no silicon channel, gate metal or fixed charge, and the layer was put at the interface by hand. The potentials have no explicit long-range electrostatics. PET-MAD's energies favour large dipoles more than r²SCAN's do, so it probably exaggerates differences between layers. The slab's free faces can set its gap. The melt's height is fixed by an assumed volume for each oxide, which the added thickness mostly repeats.", "note": "This is one small glass. Its step scatters from glass to glass by 0.6 to 1.2 V, depending on the layer, so only the mean of many is a prediction. A state's shares are as the DFT code divides it among the atoms, and another division would give other shares.", "zero_of_the_shifts": "The blank only adds HfO₂ to HfO₂, which should shift nothing, yet its vacuum step lies 0.26 ± 0.05 V from that of the stack with no layer, for an unknown cause. So the zero of these shifts is unsure by about that much, and those from the blank were mostly more negative than the measured ones.", "threshold_shift_of_all_cells_V": {"mean": -0.529, "standard_error": 0.073, "cells": 128, "mean_from_the_stack_with_no_layer": -0.265}, "r2SCAN": {"vacuum_step_hafnia_less_silica_eV": 0.77, "slab_gap_eV": 3.67, "highest_filled_state_shares": {"O": 0.92, "Si": 0.0, "Hf": 0.08, "Y": 0.0, "Li": 0.0}, "lowest_empty_state_shares": {"O": 0.69, "Si": 0.25, "Hf": 0.02, "Y": 0.03, "Li": 0.01}, "threshold_shift_V": -1.224, "largest_force_left_eV_per_angstrom": 0.085, "dopants": {"Li": {"effective_coordination_number": 3.09, "oxygen_bond_angstrom": 1.899, "share_of_its_oxygens_on_Si": 1.0, "share_of_its_oxygens_on_Hf": 0.2}, "Y": {"effective_coordination_number": 5.57, "oxygen_bond_angstrom": 2.277, "share_of_its_oxygens_on_Si": 0.39, "share_of_its_oxygens_on_Hf": 0.71}}, "Si_O_Si_bridges": 40, "oxygens_on_one_Si": 15, "O_O_bonds": 0}, "structure_from_the_learned_potentials": {"cell_angstrom": [10.5, 10.5, 29.0], "elements": "O O Si Si Si O O O Si O O Si O O Si O Si O Si Si O O O O O Si O Si O O O O Si O Si Si O O Si O O O O Si O O O O O O Si O O Si O O O O O O Si O Si O Si Si O O O Si Si O O O O O O O Hf O O Hf O Hf O Hf Hf O Hf O Hf Hf O O Hf O O O Hf O O O O O O Hf O O Hf O O Hf O O Hf O Hf O Hf O Hf Hf Hf O Hf O Hf O O O Hf O O O O O O O O O Hf O O Hf O O Y Y Y O O Y Y Li Y O O O Li O O O", "tags": "111000111001100110111010000111100000001000100111101011110011111010111000221111211121221112211211222122211221112111112111122122111212121122111112111111111111111111", "positions_angstrom": [[5.224, 8.875, 10.545], [5.133, 2.25, 12.737], [0.724, 6.649, 11.013], [5.177, 0.056, 6.907], [10.236, 8.836, 7.292], [8.065, 0.122, 8.606], [2.076, 1.929, 15.147], [1.841, 10.271, 10.495], [8.345, 1.951, 15.535], [1.141, 4.42, 7.686], [4.697, 5.555, 5.726], [10.369, 5.178, 13.255], [10.247, 6.639, 13.954], [2.021, 5.082, 5.321], [1.091, 3.98, 6.12], [1.63, 7.876, 11.461], [3.907, 8.376, 13.527], [6.965, 6.523, 6.869], [9.125, 10.143, 9.739], [4.799, 4.777, 9.503], [1.104, 6.282, 9.485], [5.476, 10.496, 8.47], [7.976, 6.868, 9.225], [4.266, 1.364, 6.507], [8.49, 2.088, 6.877], [3.159, 6.142, 5.852], [2.283, 10.496, 5.536], [5.332, 10.377, 10.03], [0.945, 5.323, 11.955], [1.76, 2.468, 10.302], [5.11, 6.208, 10.151], [9.384, 10.019, 6.496], [2.674, 8.983, 6.05], [4.204, 9.258, 6.627], [2.622, 1.268, 6.52], [8.585, 3.684, 6.533], [8.774, 4.814, 7.713], [2.877, 6.382, 7.439], [2.303, 1.122, 9.738], [6.706, 0.15, 6.3], [2.934, 7.616, 5.168], [1.292, 8.655, 6.881], [9.563, 0.796, 10.736], [8.154, 0.487, 7.028], [1.854, 2.555, 5.941], [8.283, 9.106, 10.692], [3.181, 4.679, 9.411], [5.335, 8.953, 14.005], [8.421, 3.579, 15.762], [9.471, 7.399, 7.1], [1.367, 2.824, 13.933], [7.084, 4.106, 5.942], [6.972, 7.135, 11.642], [5.173, 2.074, 11.182], [5.258, 3.496, 10.419], [4.389, 7.209, 12.436], [10.009, 3.853, 5.687], [5.543, 4.683, 8.09], [0.503, 9.808, 12.881], [9.654, 6.952, 11.183], [8.241, 7.493, 10.686], [5.269, 4.104, 14.867], [1.707, 9.441, 11.919], [2.164, 1.002, 8.079], [5.411, 7.375, 11.221], [2.068, 5.464, 8.502], [8.995, 4.56, 12.764], [4.025, 1.041, 10.314], [2.755, 3.21, 13.162], [8.352, 6.4, 7.732], [6.032, 5.204, 6.616], [10.206, 9.215, 8.873], [9.383, 3.339, 22.188], [1.878, 10.2, 21.569], [10.065, 1.78, 20.111], [7.761, 8.714, 16.666], [9.757, 1.202, 15.332], [2.795, 8.295, 20.049], [3.32, 8.6, 22.017], [9.266, 3.478, 18.292], [7.391, 4.397, 20.234], [8.455, 5.072, 17.227], [9.962, 8.684, 23.832], [6.064, 3.309, 21.351], [1.908, 1.605, 23.494], [3.089, 1.563, 21.831], [6.239, 9.808, 15.516], [5.023, 5.511, 21.007], [4.197, 2.491, 14.526], [4.137, 3.382, 21.983], [8.695, 1.421, 21.983], [8.655, 8.591, 18.449], [9.774, 0.065, 18.043], [6.819, 4.756, 22.728], [5.971, 10.314, 20.886], [2.041, 7.082, 17.881], [9.774, 7.034, 21.946], [7.221, 7.746, 23.759], [5.945, 6.62, 22.807], [10.436, 8.345, 19.391], [9.888, 10.175, 21.692], [1.513, 3.556, 21.694], [1.989, 8.651, 23.647], [6.947, 2.208, 22.607], [0.184, 8.653, 15.735], [0.634, 6.926, 23.407], [1.732, 6.815, 21.709], [2.446, 10.282, 17.833], [8.931, 7.795, 15.151], [2.466, 5.115, 19.946], [1.901, 5.031, 23.717], [3.82, 1.23, 18.651], [7.376, 1.492, 20.143], [7.62, 1.888, 14.082], [8.573, 1.639, 18.591], [4.17, 2.977, 17.858], [8.728, 5.243, 21.948], [5.042, 8.522, 16.61], [0.606, 3.557, 19.718], [8.107, 6.689, 18.649], [1.162, 6.823, 19.722], [3.032, 5.176, 22.008], [0.52, 3.388, 23.388], [4.84, 9.952, 19.043], [8.391, 8.543, 22.354], [9.904, 1.423, 23.676], [3.729, 8.423, 18.18], [10.26, 5.293, 20.166], [8.025, 9.392, 14.248], [7.388, 10.336, 22.352], [3.212, 4.7, 18.036], [9.924, 5.214, 23.728], [7.481, 6.131, 15.251], [5.405, 8.391, 21.57], [7.422, 6.853, 21.294], [6.466, 5.038, 17.65], [3.95, 6.767, 23.069], [4.316, 0.024, 22.255], [4.871, 1.634, 20.373], [7.546, 9.293, 19.852], [6.379, 6.015, 19.543], [2.285, 1.698, 19.864], [1.432, 3.851, 17.964], [0.696, 10.273, 23.282], [3.015, 7.697, 14.658], [0.265, 2.166, 12.977], [9.227, 0.49, 13.017], [5.329, 6.197, 16.087], [0.892, 0.099, 16.13], [5.002, 0.907, 15.472], [6.3, 0.919, 10.83], [1.407, 6.594, 15.7], [7.282, 4.185, 13.976], [0.113, 2.284, 11.098], [0.772, 10.377, 19.738], [0.729, 4.322, 14.396], [4.635, 6.57, 18.421], [9.805, 6.38, 16.633], [2.286, 3.858, 11.431], [3.14, 9.566, 12.7], [3.256, 5.366, 16.21], [7.554, 1.276, 16.802]]}, "structure_after_r2SCAN": {"cell_angstrom": [10.5, 10.5, 29.0], "elements": "O O Si Si Si O O O Si O O Si O O Si O Si O Si Si O O O O O Si O Si O O O O Si O Si Si O O Si O O O O Si O O O O O O Si O O Si O O O O O O Si O Si O Si Si O O O Si Si O O O O O O O Hf O O Hf O Hf O Hf Hf O Hf O Hf Hf O O Hf O O O Hf O O O O O O Hf O O Hf O O Hf O O Hf O Hf O Hf O Hf Hf Hf O Hf O Hf O O O Hf O O O O O O O O O Hf O O Hf O O Y Y Y O O Y Y Li Y O O O Li O O O", "tags": "111000111001100110111010000111100000001000100111101011110011111010111000221111211121221112211211222122211221112111112111122122111212121122111112111111111111111111", "positions_angstrom": [[5.269, 8.897, 10.535], [5.143, 2.231, 12.747], [0.758, 6.676, 10.973], [5.177, 0.056, 6.907], [10.236, 8.836, 7.292], [8.065, 0.122, 8.606], [2.136, 1.966, 15.099], [1.867, 10.281, 10.448], [8.409, 2.039, 15.43], [1.141, 4.42, 7.686], [4.697, 5.555, 5.726], [10.43, 5.187, 13.188], [10.3, 6.651, 13.87], [2.021, 5.082, 5.321], [1.091, 3.98, 6.12], [1.701, 7.885, 11.376], [3.96, 8.428, 13.483], [6.965, 6.523, 6.869], [9.14, 10.16, 9.729], [4.812, 4.8, 9.512], [1.08, 6.304, 9.431], [5.476, 10.496, 8.47], [7.993, 6.877, 9.222], [4.266, 1.364, 6.507], [8.49, 2.088, 6.877], [3.159, 6.142, 5.852], [2.283, 10.496, 5.536], [5.354, 10.407, 10.034], [1.01, 5.349, 11.895], [1.806, 2.504, 10.269], [5.145, 6.236, 10.13], [9.384, 10.019, 6.496], [2.674, 8.983, 6.05], [4.204, 9.258, 6.627], [2.622, 1.268, 6.52], [8.585, 3.684, 6.533], [8.774, 4.814, 7.713], [2.877, 6.382, 7.439], [2.331, 1.142, 9.734], [6.706, 0.15, 6.3], [2.934, 7.616, 5.168], [1.292, 8.655, 6.881], [9.602, 0.839, 10.676], [8.154, 0.487, 7.028], [1.854, 2.555, 5.941], [8.298, 9.129, 10.681], [3.19, 4.714, 9.418], [5.396, 9.024, 13.9], [8.497, 3.664, 15.652], [9.471, 7.399, 7.1], [1.449, 2.855, 13.88], [7.084, 4.106, 5.942], [7.007, 7.14, 11.63], [5.184, 2.096, 11.197], [5.257, 3.522, 10.431], [4.42, 7.225, 12.417], [10.009, 3.853, 5.687], [5.543, 4.683, 8.09], [0.514, 9.785, 12.791], [9.695, 6.998, 11.158], [8.272, 7.516, 10.677], [5.369, 4.182, 14.778], [1.744, 9.442, 11.864], [2.164, 1.002, 8.079], [5.447, 7.399, 11.211], [2.068, 5.464, 8.502], [9.079, 4.567, 12.646], [4.043, 1.062, 10.307], [2.84, 3.295, 13.146], [8.352, 6.4, 7.732], [6.032, 5.204, 6.616], [10.206, 9.215, 8.873], [9.431, 3.379, 22.061], [1.925, 10.24, 21.442], [10.132, 1.829, 19.984], [7.83, 8.771, 16.552], [9.811, 1.268, 15.229], [2.847, 8.331, 19.919], [3.367, 8.64, 21.891], [9.333, 3.534, 18.182], [7.435, 4.441, 20.094], [8.52, 5.126, 17.151], [10.009, 8.723, 23.706], [6.103, 3.366, 21.232], [1.955, 1.645, 23.367], [3.136, 1.603, 21.704], [6.306, 9.86, 15.424], [5.06, 5.549, 20.876], [4.256, 2.58, 14.556], [4.184, 3.422, 21.857], [8.742, 1.46, 21.857], [8.719, 8.633, 18.346], [9.83, 0.109, 17.92], [6.866, 4.796, 22.602], [6.02, 10.362, 20.771], [2.103, 7.11, 17.753], [9.822, 7.073, 21.82], [7.268, 7.786, 23.632], [5.993, 6.66, 22.681], [10.5, 8.384, 19.271], [9.936, 10.215, 21.566], [1.56, 3.595, 21.568], [2.036, 8.691, 23.521], [6.978, 2.241, 22.457], [0.243, 8.699, 15.617], [0.682, 6.966, 23.281], [1.779, 6.855, 21.582], [2.503, 10.308, 17.724], [8.988, 7.849, 15.047], [2.514, 5.14, 19.807], [1.948, 5.07, 23.59], [3.885, 1.265, 18.52], [7.441, 1.503, 20.004], [7.69, 1.971, 13.975], [8.646, 1.695, 18.48], [4.201, 2.983, 17.635], [8.775, 5.283, 21.822], [5.115, 8.589, 16.498], [0.671, 3.61, 19.587], [8.154, 6.739, 18.54], [1.226, 6.866, 19.598], [3.079, 5.216, 21.882], [0.567, 3.428, 23.262], [4.894, 9.984, 18.928], [8.438, 8.583, 22.227], [9.951, 1.463, 23.549], [3.776, 8.473, 18.056], [10.322, 5.344, 20.03], [8.097, 9.444, 14.131], [7.435, 10.376, 22.225], [3.27, 4.722, 17.901], [9.972, 5.254, 23.602], [7.539, 6.206, 15.12], [5.452, 8.431, 21.444], [7.462, 6.896, 21.165], [6.527, 5.086, 17.526], [3.997, 6.806, 22.942], [4.363, 0.064, 22.129], [4.93, 1.688, 20.228], [7.608, 9.306, 19.746], [6.424, 6.07, 19.436], [2.348, 1.746, 19.724], [1.487, 3.9, 17.818], [0.743, 10.313, 23.155], [3.078, 7.774, 14.631], [0.389, 2.176, 12.893], [9.286, 0.54, 12.966], [5.396, 6.251, 15.989], [0.926, 0.135, 16.065], [5.066, 0.962, 15.429], [6.322, 0.961, 10.81], [1.46, 6.631, 15.622], [7.352, 4.281, 13.873], [0.142, 2.342, 11.046], [0.83, 10.419, 19.62], [0.77, 4.334, 14.335], [4.69, 6.623, 18.29], [9.855, 6.448, 16.547], [2.334, 3.89, 11.418], [3.176, 9.592, 12.634], [3.321, 5.378, 16.075], [7.619, 1.364, 16.693]]}, "run_times": ["melt and quench of 2 cells with the learned potential PET-MAD, 64 runs (162 atoms): 1,920 to 5,790 s each on 4 vCPUs (AMD EPYC, Intel Xeon).", "r²SCAN relaxation, 128 runs (162 atoms): 92 to 1,271 s each on 16 vCPUs (AMD EPYC, Intel Xeon).", "HSE06 single point, 4 runs (162 atoms): 438 to 804 s each on 16 vCPUs (AMD EPYC, Intel Xeon)."]}